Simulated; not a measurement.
{"formula": "Nb2Ru5Ir", "space_group": "Pbam", "property": "optical response and colour of a metal", "method": {"name": "r²SCAN", "program": "dft", "known_error": "In our tests on 21 metals, its reflectance near 633 nm missed the measured one by 4 percentage points in the median, but by 19 to 28 in copper, TiN and AuAl₂, and in an earlier test by 38 in VN."}, "notes": ["The spectrum is that of independent particles, without local fields or spin–orbit coupling. The free electrons' damping isn't calculated, but taken as 0.1 eV. The transitions between bands are smeared by 0.1 eV, and their lifetimes, which would smooth peaks and dips, are left out.", "A reflectance is a flat surface's at normal incidence, and the colour is that of its mirror reflection in daylight. They and ε are means over polarisations. The film is free-standing and has that mean ε, and the sunlight is AM1.5G. The sphere is far smaller than the wavelength, and a value for a range is a mean over photon energy. The dip is the lowest clear local minimum from 390 to 750 nm, and its place is only rough.", "The lowest plasmon is taken as the first energy at which ε₁ rises through zero with an ε₂ under 2, or under 5 if that zero is sharp. The strongest peak of energy loss can lie far higher. Over 8 eV ε₁ often grazes zero, so the plasmon can be many eV wide, and another zero could have counted. Its energy hasn't been tested against measurement."], "structure": {"cell": {"a": 5.478, "b": 10.962, "c": 3.878}, "sites": [["Nb", "4g", 0.2485, 0.1266, 0], ["Ru", "2b", 0, 0, 0.5], ["Ru", "4g", 0.2482, 0.8749, 0], ["Ru", "4h", 0.0008, 0.2512, 0.5], ["Ir", "2d", 0, 0.5, 0.5]], "relaxed_in": "r²SCAN", "starting_structure": "a calculated one from the Alexandria database"}, "values": {"unscreened_plasma_energy_of_free_electrons_eV": 6.49, "least_unscreened_plasma_energy_over_polarisations_eV": 6.29, "polarisation_of_plasmon_and_onset": "none, as they are those of the mean ε", "lowest_plasmon_eV": 10.11, "interband_onset_eV": null, "reflectance_percent": {"450 nm": 70, "550 nm": 60, "633 nm": 58, "650 nm": 59}, "permittivity_at_633_nm": {"ε1": 3.0, "ε2": 30}, "dip_in_reflectance": {"wavelength_nm": 610, "reflectance_percent": 58}, "interband_ε2": {"0.5 eV": 97, "0.75 eV": 52, "1 eV": 52, "1.25 eV": 36, "1.5 eV": 25, "2 eV": 30, "3 eV": 28, "5 eV": 12}, "colour_CIELAB": {"L*": 82, "a*": 0, "b*": -8, "C*": 8}, "sunlight_absorbed_by_an_opaque_piece_percent": 30, "daylight_through_a_10_nm_film_percent": 11, "width_of_hyperbolic_range_eV": 0.0, "absorption_of_a_small_sphere_in_water_um2_per_um3": {"400 to 700 nm": 6.9, "700 to 1350 nm": 3.7}, "mean_interband_ε2_from_800_to_2500_nm": 48}, "ground_state": {"method": "r²SCAN", "program": "dft", "energy_above_hull_meV_per_atom": 27, "magnetic_order": "none"}, "notes_on_the_results": {"notes": ["The free electrons' plasma energy is 6.49 eV (6.4 along a, 6.3 along b and 6.8 along c). The mean ε₁ first rises through zero at 1.78 eV, but with an ε₂ of 30 that is too damped to count as a plasmon. The lowest zero that is sharp, or has little loss, is the plasmon at 10.11 eV.", "Up to 8 eV, the mean ε₂ of the transitions between bands has a local peak of 47 at 2.5 eV. It is already over 1 at 0.3 eV, the lowest energy that is looked at, so no onset is given. A clear window, in which it stays under 1 just above the plasmon, is looked for only where the plasmon lies under 5 eV.", "Between 0.5 and 5 eV, a small sphere of it in water absorbs with its most prominent peak at 1.96 eV, where its cross-section for each volume is 6.7 μm² per μm³ and ε is 2.7 + 29i for the polarisation that absorbs most. By 5 eV that cross-section has risen further, to 31. The sphere's plasmon needs ε₁ near −3.5 and a small ε₂."]}, "run_times": {"this_property": ["r²SCAN single point with independent-particle optics (16 atoms, 252 k-points, 126-point k-mesh for the optics, 282 bands, k·p interpolation between the k-points): 8.1 min on 4 vCPUs (Intel Xeon)."]}}